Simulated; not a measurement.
{"formula": "Ba2Zn3SnGe4", "space_group": "P-4m2", "property": "Bader charges", "method": {"name": "r²SCAN, with Bader's analysis of the density", "program": "our DFT code", "known_error": "In our tests on over 100 crystals, our DFT code's and VASP's mean charges of an element differed by 0.01 e in the median, and by about 0.3 e at most, in perchlorates, where our DFT code's match a calculation with all the electrons."}, "notes": ["Sites are numbered by element in the order of the structure's list, and are given only where an element's atoms differ by 0.05 e or more.", "A Bader charge is not an oxidation state: in a salt it's usually smaller, and in an alloy it also counts how the atoms share the space.", "Our own script averages the atoms' charges, and gives any maximum of the density on a bond between two like atoms of a non-metal or metalloid to those atoms.", "Electrons between the atoms, as in an electride, count as an atom's unless the density has a maximum there.", "The values leave out spin–orbit coupling."], "values": {"mean_charges_e": {"Ba": 1.27, "Zn": 0.09, "Sn": 0.06, "Ge": -0.71}, "charges_of_unlike_sites_e": {"Ge1": -0.64, "Ge2": -0.64, "Ge3": -0.79}, "mean_basin_volumes_Å3": {"Ba": 26.3, "Zn": 17.6, "Sn": 25.3, "Ge": 25.4}}, "structure": {"cell": {"a": 4.697, "c": 10.533}, "sites": [["Ba", "2g", 0, 0.5, 0.2609], ["Zn", "1a", 0, 0, 0], ["Zn", "2g", 0, 0.5, 0.6173], ["Sn", "1b", 0.5, 0.5, 0], ["Ge", "1c", 0.5, 0.5, 0.5], ["Ge", "1d", 0, 0, 0.5], ["Ge", "2g", 0, 0.5, 0.863]], "relaxed_in": "r²SCAN", "starting_structure": "a calculated one from the Alexandria database"}, "ground_state": {"method": "r²SCAN", "program": "our DFT code", "energy_above_hull_meV_per_atom": 61, "magnetic_order": "none"}, "run_times": {"this_property": ["Our DFT code, r²SCAN single point with Bader charges (10 atoms, 384 k-points): 37 s on 4 vCPUs (AMD EPYC)."]}}